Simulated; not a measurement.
{"material": "amorphous Fe₅₇Co₃₀Ta₁₃", "nominal_atomic_percent": {"Co": 30.0, "Fe": 57.0, "Ta": 13.0}, "how_its_cells_were_made": "The learned potential PET-OMat-S 1.0 cooled 4 melts of about 100 atoms (starting temperature 1900 to 2000 K) at 45 to 140 K/ps, with its pressure corrected to DFT's, to 45% of their starting temperature, and then to 300 K in a few ps. VASP, in r²SCAN at one k-point, with collinear spin from a ferromagnetic start, then relaxed each glass's atoms and volume at 0 K. So fast a quench leaves more disorder than a real glass has, and the composition may really crystallise or unmix.", "cell": "Number 3 of 4. One cell's values scatter about the glass's.", "atoms_in_the_cell": {"Co": 29, "Fe": 56, "Ta": 13}, "structure": {"method": "A learned potential's quench, relaxed in r²SCAN by VASP.", "cubic_cell_side_angstrom": 10.699, "positions_angstrom": {"Co": [[4.22, 0.79, 10.5], [1.59, 5.4, 4.46], [4.91, 8.11, 2.99], [8.52, 6.9, 4.62], [2.88, 2.21, 8.43], [9.62, 1.01, 0.27], [8.21, 9.99, 10.15], [8.62, 4.43, 3.7], [8.06, 10.41, 1.8], [9.11, 2.61, 5.23], [3.03, 8.85, 2.05], [2.97, 9.4, 10.61], [1.45, 5.03, 1.56], [7.8, 5.69, 8.39], [3.73, 6.92, 0.63], [9.82, 6.23, 7.2], [3.12, 6.55, 8.48], [6.5, 1.55, 3.01], [4.22, 1.45, 3.98], [1.38, 7.3, 2.46], [10.31, 9.15, 6.98], [6.08, 10.36, 8.94], [9.67, 4.53, 1.49], [7.03, 3.59, 9.59], [3.97, 4.25, 7.67], [9.04, 3.22, 10.45], [1.83, 9.48, 5.97], [2.64, 3.31, 2.81], [7.9, 7.54, 6.93]], "Fe": [[6.0, 10.16, 4.54], [4.1, 4.56, 1.15], [10.44, 0.62, 2.63], [10.54, 10.66, 5.04], [4.64, 2.23, 1.64], [5.3, 1.73, 8.3], [6.04, 6.65, 1.39], [0.42, 2.68, 0.97], [3.6, 9.84, 4.2], [10.31, 6.78, 0.9], [4.8, 2.5, 5.98], [5.53, 6.54, 7.35], [1.39, 0.59, 7.35], [6.91, 3.17, 4.66], [8.27, 6.35, 2.28], [2.78, 3.56, 5.32], [8.16, 9.78, 7.84], [1.29, 7.13, 7.13], [4.95, 10.59, 2.21], [6.99, 7.91, 9.15], [6.31, 3.83, 7.47], [4.07, 0.25, 6.25], [6.44, 5.73, 3.67], [10.26, 4.83, 5.48], [5.91, 9.19, 6.94], [0.05, 7.7, 5.1], [5.86, 7.5, 5.18], [4.49, 8.24, 9.11], [10.35, 5.14, 9.6], [2.62, 2.63, 0.3], [8.68, 2.33, 2.22], [2.56, 7.7, 4.58], [3.65, 8.34, 6.78], [9.56, 0.98, 6.94], [4.76, 3.2, 10.02], [10.4, 5.94, 3.26], [3.64, 10.38, 8.46], [1.69, 0.64, 9.98], [8.24, 8.14, 0.77], [8.07, 5.83, 10.62], [5.2, 4.9, 5.52], [8.15, 1.45, 8.82], [7.63, 5.25, 5.94], [1.98, 1.14, 4.72], [3.24, 5.97, 6.12], [0.61, 2.58, 6.28], [1.54, 9.07, 8.65], [1.6, 7.29, 10.29], [7.12, 8.51, 3.08], [0.36, 2.47, 9.0], [1.28, 9.54, 3.49], [10.24, 10.58, 8.98], [8.37, 0.56, 4.04], [4.88, 3.64, 3.55], [8.25, 9.3, 5.43], [1.25, 4.63, 7.4]], "Ta": [[3.72, 5.94, 3.2], [0.31, 3.03, 3.59], [5.41, 5.66, 9.73], [6.96, 1.07, 6.39], [2.38, 4.69, 9.79], [5.75, 9.06, 0.5], [9.11, 3.62, 7.63], [9.75, 7.81, 9.2], [6.76, 4.01, 1.56], [6.72, 1.33, 0.28], [9.63, 8.71, 3.04], [2.34, 0.76, 2.03], [0.31, 9.46, 0.65]]}}, "density": {"method": "The volume that VASP's r²SCAN gave after the learned potential's quench.", "known_error": "Against 31 measured amorphous metals it was 3% high on average, and its root-mean-square error in a change was 9%.", "g_per_cm3": 9.75}}